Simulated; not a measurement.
{"material": "rutile TiO₂ with 1 Be for Ti and 2 F for O in 8 formula units, in the lowest arrangement found, stress-free", "wanted": "its energy against competing phases", "series": ["rutile TiO₂ with 1 Be for Ti in 8 formula units, made neutral, in the lowest arrangement found, stress-free: what makes it neutral changes", "rutile TiO₂ with 1 M for Ti and 2 F for O in 8 formula units, in the lowest arrangement found, stress-free: M changes", "rutile TiO₂ with n times 1 Be for Ti and 2 F for O, in the lowest arrangement found, stress-free: the share changes"], "method": "Plane-wave PAW DFT in VASP 6.6.1 (a patched build, r10), at 0 K and without spin, in a neutral periodic cell, Ti₇BeO₁₄F₂. It has a cutoff of 600 eV, mostly the GW potentials, a correction for Pulay stress, and 16 k-points, moved a quarter of a step off Γ. The learned potential PET-MAD relaxed all 29 distinct arrangements of the added and missing atoms. It then searched for distortions from 203 shaken starts, and PBEsol relaxed its lowest 6 minima and went on from the lowest. The arrangements had two searches, of which the second and longer favoured symmetric ones, and replaced the first only if PBEsol put it 3 meV per formula unit lower. Each functional relaxed the atoms and the lattice itself, and went on downhill wherever a vibration at Γ was unstable, alone or with a strain, whose stiffness was taken from the learned potential. So only distortions with this cell's period were tried. Each other phase has its own search and relaxations, in a cell and on a k-mesh of its own. The α-PbO₂-type cell had no test of its vibrations in DFT. HSE06's energies are for the r²SCAN+rVV10 structures, as PBEsol's on a fine k-mesh plus the hybrid's change from it on a coarse one.", "definitions": "A formula unit is that of the undoped host, TiO₂, with its share of any added or missing atoms. Energies have no zero-point or thermal part, and no surfaces. A cell's framework is the bonds of the cations on Ti's sites, up to 1.3 times each one's mean length. The cell counts as its phase while it keeps most of the ideal framework's bonds, gains few others, and keeps roughly its shape, so it may be tilted, distorted, or rebuilt around a dopant. Coordinations are Hoppe's effective ones.", "known_errors": ["Against measurements, where the first method is judged by marks that were set beforehand.", "The enthalpy from undoped rutile to anatase, brookite and α-PbO₂-type TiO₂, in r²SCAN+rVV10, PBEsol, the LDA and HSE06: 3 changes are off by 169%, 287%, 240% and 305% of their mean size (mark 50%); the sign is right in 0, 0, 0 and 0 of 3 (mark 100%). That misses.", "Every method here puts undoped anatase, brookite and α-PbO₂-type TiO₂ below rutile, though all three are measured to lie above it.", "In four cases, finer k-meshes moved these energies by up to 1.5 meV per formula unit (6% of that difference), and HSE06's by up to 4 meV (1% of that one).", "A doped cell is one arrangement, and not an average over them. So the arrangement, and the cell's shape, can decide the sign of a change, and of a trend with the share.", "The learned potential slightly favours polar forms. Of the first 135 cells that were searched again from another seed, two ended lower, by 1 and 4 meV per formula unit. "], "doubts": ["Some of these results are doubtful; see the notes after them."], "the anatase phase's energy over the rutile one's, in meV per formula unit": {"r²SCAN+rVV10": 38.1, "PBEsol": -15.7, "LDA": 11.5, "HSE06": -35.6, "methods_agree_on_the_sign": "no"}, "the α-PbO₂-type phase's energy over the rutile one's, in meV per formula unit": {"r²SCAN+rVV10": -15.1, "PBEsol": -19.2, "LDA": -24.6, "HSE06": -2.7, "methods_agree_on_the_sign": "yes"}, "changes": {"from": "rutile TiO₂, stress-free", "the anatase phase's energy over the rutile one's, in meV per formula unit": {"r²SCAN+rVV10": 42.4, "PBEsol": 47.1, "LDA": 46.1, "HSE06": 55.7, "methods_agree_on_the_sign": "yes"}, "the α-PbO₂-type phase's energy over the rutile one's, in meV per formula unit": {"r²SCAN+rVV10": 11.5, "PBEsol": 3.2, "LDA": 3.9, "HSE06": 3.5, "methods_agree_on_the_sign": "yes"}}, "each_phase_in_r²SCAN+rVV10": {"rutile": {"space_group": "Cm", "a_b_c_A": [4.628, 4.585, 2.928], "volume_per_formula_unit_A3": 31.07, "mean_bond_A_and_coordination": {"Ti": [1.943, 5.8], "Be": [1.567, 3.0]}, "framework's_bonds": {"ideal": 48, "lost": 3, "new": 0}, "largest_shift_from_an_ideal_site_A": 0.95, "HSE06_gap_eV": 3.8}, "anatase": {"space_group": "P1", "a_b_c_A": [3.742, 3.819, 9.453], "volume_per_formula_unit_A3": 33.77, "mean_bond_A_and_coordination": {"Ti": [1.935, 5.8], "Be": [1.56, 3.0]}, "framework's_bonds": {"ideal": 48, "lost": 3, "new": 0}, "largest_shift_from_an_ideal_site_A": 0.9, "HSE06_gap_eV": 3.8}, "α-PbO₂-type": {"space_group": "P1", "a_b_c_A": [4.534, 5.514, 4.892], "volume_per_formula_unit_A3": 30.56, "mean_bond_A_and_coordination": {"Ti": [1.931, 5.5], "Be": [1.651, 3.8]}, "framework's_bonds": {"ideal": 48, "lost": 3, "new": 1}, "largest_shift_from_an_ideal_site_A": 1.29, "HSE06_gap_eV": 4.32}}, "notes_on_the_results": {"doubts": ["The α-PbO₂-type cell is partly rebuilt, since its framework has 1 bond that the ideal phase lacks."]}, "run_times": ["a search with the learned potential PET-MAD, 3 runs (24 atoms): 127 to 278 s each on 16 vCPUs (AMD EPYC, Intel Xeon).", "a search with the learned potential PET-MAD, 3 runs (24 atoms): 184 to 427 s each on 32 vCPUs (AMD EPYC).", "PBEsol relaxation in VASP, 17 runs (24 atoms): 74 to 581 s each on 16 vCPUs (AMD EPYC, Intel Xeon).", "PBEsol forces on displaced atoms in VASP, 13 runs (24 atoms): 788 to 1,256 s each on 16 vCPUs (AMD EPYC).", "r²SCAN+rVV10 relaxation in VASP, 4 runs (24 atoms): 309 to 1,246 s each on 16 vCPUs (AMD EPYC, Intel Xeon).", "PBEsol permittivity and Born charges by perturbation theory in VASP, 3 runs (24 atoms): 738 to 1,583 s each on 16 vCPUs (AMD EPYC, Intel Xeon).", "r²SCAN+rVV10 forces on displaced atoms in VASP, 10 runs (24 atoms): 579 to 1,132 s each on 16 vCPUs (AMD EPYC, Intel Xeon).", "r²SCAN+rVV10 relaxation under constant forces in VASP (24 atoms): 1,539 s on 16 vCPUs (AMD EPYC).", "r²SCAN+rVV10 levels on a fine mesh in VASP (24 atoms): 466 s on 16 vCPUs (AMD EPYC).", "PBEsol relaxation under constant forces in VASP (24 atoms): 368 s on 16 vCPUs (AMD EPYC).", "PBEsol levels on a fine mesh in VASP, 4 runs (24 atoms): 178 to 385 s each on 16 vCPUs (AMD EPYC, Intel Xeon).", "LDA relaxation in VASP, 3 runs (24 atoms): 134 to 474 s each on 16 vCPUs (AMD EPYC, Intel Xeon).", "LDA forces on displaced atoms in VASP, 9 runs (24 atoms): 78 to 639 s each on 16 vCPUs (AMD EPYC, Intel Xeon).", "LDA permittivity and Born charges by perturbation theory in VASP (24 atoms): 1,717 s on 16 vCPUs (Intel Xeon).", "LDA relaxation under constant forces in VASP (24 atoms): 296 s on 16 vCPUs (AMD EPYC).", "LDA levels on a fine mesh in VASP (24 atoms): 244 s on 16 vCPUs (AMD EPYC).", "HSE06 single point in VASP, 3 runs (24 atoms): 608 to 710 s each on 32 vCPUs (AMD EPYC).", "dielectric-dependent hybrid single point in VASP (24 atoms): 388 s on 32 vCPUs (AMD EPYC)."]}